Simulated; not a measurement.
{"material": "amorphous SiO₂/largely crystalline HfO₂ with an oxide layer of 50% C and 50% Ta", "family": "dipole layers between amorphous silica and largely crystalline hafnia", "design": {"dopant": "Ta", "codopant": "C", "share": 50}, "added_cations_1e14_per_cm2": {"C": 3.63, "Ta": 3.63}, "method": "Learned potentials made this structure. NEP89 quenched the two films, and PET-MAD relaxed them, and then, with every mass set to 25 u, melted the middle of the stack at 5000 K, held it at 3200 K for 4.5 ps, cooled it to 1400 K in 9 ps and then to 100 K, and relaxed it. r²SCAN at 500 eV (PAW, Γ point, dipole correction) then relaxed it for up to 12 steps, towards 0.12 eV/Å. Atoms tagged 0 stayed where the potentials put them, and those tagged 2 moved as one body. The undoped stacks' and crystalline oxides' values were calculated beforehand in the DFT code, with the same PAW files. A threshold shift is the vacuum step of a blank, which is the same stack with a layer of HfO₂, less this stack's. In trials with C alone, no chain of bonds joined the silica to the hafnia in 12 of 16 cells. The shift of such a cell is that of two separate faces with the oxide between them, and not of a bonded gate stack. About half of the carbon was free CO₂.", "check_against_measurements": "This method missed its check: for six elements, differences between mean shifts were 0.32 V off, where 0.25 was allowed and predicting no change gives 0.44. That supports a large change's direction, and not its size. The other quantities are unchecked.", "limits": "There is no silicon channel, gate metal or fixed charge, and the layer was put at the interface by hand. The potentials have no explicit long-range electrostatics. PET-MAD's energies favour large dipoles more than r²SCAN's do, so it probably exaggerates differences between layers. The slab's free faces can set its gap. The melt's height is fixed by an assumed volume for each oxide, which the added thickness mostly repeats.", "note": "This is one small glass. Its step scatters from glass to glass by 0.6 to 1.2 V, depending on the layer, so only the mean of many is a prediction. A state's shares are as the DFT code divides it among the atoms, and another division would give other shares.", "zero_of_the_shifts": "The blank only adds HfO₂ to HfO₂, which should shift nothing, yet its vacuum step lies 0.26 ± 0.05 V from that of the stack with no layer, for an unknown cause. So the zero of these shifts is unsure by about that much, and those from the blank were mostly more negative than the measured ones.", "threshold_shift_of_all_cells_V": {"mean": -0.28, "standard_error": 0.088, "cells": 122, "mean_from_the_stack_with_no_layer": -0.017}, "r2SCAN": {"vacuum_step_hafnia_less_silica_eV": -1.89, "slab_gap_eV": 3.748, "highest_filled_state_shares": {"O": 0.93, "Si": 0.03, "Hf": 0.04, "C": 0.0, "Ta": 0.0}, "lowest_empty_state_shares": {"O": 0.39, "Si": 0.0, "Hf": 0.1, "C": 0.0, "Ta": 0.51}, "threshold_shift_V": -0.005, "largest_force_left_eV_per_angstrom": 0.805, "dopants": {"C": {"effective_coordination_number": 2.44, "oxygen_bond_angstrom": 1.22, "share_of_its_oxygens_on_Si": 0.0, "share_of_its_oxygens_on_Hf": 0.3}, "Ta": {"effective_coordination_number": 5.38, "oxygen_bond_angstrom": 1.975, "share_of_its_oxygens_on_Si": 0.2, "share_of_its_oxygens_on_Hf": 0.75}}, "Si_O_Si_bridges": 44, "oxygens_on_one_Si": 9, "O_O_bonds": 0}, "structure_from_the_learned_potentials": {"cell_angstrom": [10.5, 10.5, 30.0], "elements": "O O O O Si Si O Si Si Si Si O O Si O O O O Si O O O Si O O O Si Si O Si Si Si Si O O O O Si O O O Si O Si O O O O Si O O O O O O Si Si O Si O O O O O Si O O O O Si O O Hf O O O O O O O O O O O O O O Hf O Hf O Hf O O Hf O O O O O Hf Hf O Hf O O O O O Hf O Hf Hf Hf O Hf O Hf O Hf O O O O O O Hf Hf Hf O Hf O O O Hf Hf Hf O O O O Hf Hf O O C O O O O O O O O O Ta O O Ta O Ta C O C Ta O O O C O", "tags": "11100110101111110100100100100100010101110111101110000011010011101010010111211112112221122211221212112121222222211222121212121112221211212112111211111111111111111111111111", "positions_angstrom": [[1.794, 3.571, 10.933], [10.477, 6.507, 13.511], [1.97, 4.764, 13.243], [1.158, 9.436, 7.287], [10.282, 9.322, 8.093], [0.495, 10.039, 13.704], [9.779, 0.864, 16.461], [3.871, 9.848, 6.601], [1.693, 3.332, 12.552], [7.702, 5.45, 6.553], [3.508, 0.326, 9.46], [2.527, 9.933, 13.513], [1.235, 6.085, 11.1], [10.158, 7.401, 14.835], [4.118, 9.957, 10.681], [0.221, 2.804, 12.943], [6.388, 6.367, 6.354], [0.572, 10.195, 12.086], [8.786, 3.986, 8.946], [4.925, 8.612, 6.431], [10.231, 4.516, 9.475], [4.45, 1.598, 8.923], [5.206, 7.167, 7.114], [9.413, 10.203, 14.025], [5.641, 7.363, 8.679], [8.546, 9.056, 5.513], [3.34, 8.528, 13.855], [4.771, 2.083, 7.41], [7.656, 3.997, 5.818], [1.261, 4.816, 10.016], [1.164, 9.407, 5.675], [3.706, 4.853, 8.01], [9.131, 0.048, 5.916], [4.723, 5.052, 9.297], [3.899, 6.18, 7.074], [7.663, 3.333, 9.893], [9.299, 10.493, 7.546], [7.155, 3.964, 11.292], [6.465, 9.659, 16.993], [5.077, 7.445, 10.981], [9.624, 7.906, 7.633], [0.548, 0.36, 10.605], [2.495, 7.289, 13.265], [9.427, 2.485, 12.034], [6.4, 9.93, 11.751], [0.422, 7.996, 5.267], [2.021, 0.767, 9.988], [6.636, 5.48, 10.915], [5.577, 6.301, 9.948], [3.931, 3.467, 7.178], [6.352, 2.299, 7.277], [4.395, 0.877, 6.366], [0.125, 0.099, 5.21], [2.744, 9.601, 5.417], [3.199, 1.04, 15.78], [2.954, 0.985, 14.086], [9.46, 7.758, 5.997], [8.336, 1.49, 12.635], [7.792, 2.586, 6.624], [8.871, 6.288, 5.777], [0.687, 8.667, 14.637], [8.655, 3.944, 11.995], [1.136, 0.86, 14.575], [8.246, 1.367, 5.634], [5.111, 8.969, 11.518], [8.867, 2.793, 7.835], [2.749, 2.232, 13.074], [2.251, 5.004, 8.708], [7.91, 5.144, 8.158], [1.404, 6.194, 12.744], [3.472, 9.816, 8.189], [0.003, 9.654, 9.652], [4.904, 4.596, 20.621], [5.62, 9.311, 20.216], [1.471, 9.485, 24.787], [7.069, 4.84, 14.415], [10.255, 6.861, 18.941], [8.504, 0.78, 19.108], [8.628, 7.917, 15.212], [6.713, 5.987, 24.79], [3.142, 9.534, 21.035], [7.2, 0.681, 9.436], [1.785, 7.735, 22.971], [9.529, 9.49, 24.738], [9.525, 5.994, 24.745], [6.017, 0.938, 18.961], [4.434, 6.238, 19.086], [5.566, 0.738, 24.359], [4.316, 4.245, 22.777], [8.158, 5.991, 23.268], [9.023, 3.547, 18.961], [7.199, 9.709, 18.896], [4.316, 0.738, 22.772], [7.041, 4.24, 22.974], [8.418, 9.957, 15.655], [7.04, 0.739, 22.974], [8.786, 5.934, 21.15], [4.272, 5.997, 24.735], [2.479, 7.929, 19.012], [7.753, 8.936, 9.546], [5.57, 4.239, 24.362], [4.671, 0.763, 20.538], [7.04, 7.739, 22.977], [9.688, 4.166, 20.654], [1.789, 0.738, 22.97], [9.568, 0.739, 22.784], [9.527, 2.489, 24.739], [6.714, 9.489, 24.79], [1.786, 4.241, 22.965], [2.904, 9.487, 23.254], [4.272, 9.49, 24.727], [9.772, 0.738, 20.681], [5.003, 10.358, 15.742], [0.323, 0.737, 24.365], [9.567, 4.241, 22.785], [5.565, 7.738, 24.363], [3.041, 6.04, 21.104], [0.324, 4.238, 24.366], [10.401, 6.647, 16.277], [0.321, 7.736, 24.369], [0.353, 9.306, 20.378], [1.47, 5.984, 24.788], [8.388, 9.57, 21.093], [1.47, 2.491, 24.781], [1.048, 4.507, 19.869], [3.104, 2.195, 21.172], [6.456, 1.091, 12.816], [2.906, 5.989, 23.257], [8.156, 9.489, 23.266], [4.273, 2.49, 24.726], [2.464, 5.84, 19.065], [6.714, 2.489, 24.786], [7.85, 7.743, 19.237], [5.68, 2.683, 20.686], [8.158, 2.489, 23.265], [9.34, 7.788, 20.623], [2.905, 2.49, 23.252], [6.691, 4.721, 19.248], [8.373, 2.445, 21.144], [9.568, 7.736, 22.784], [5.778, 6.232, 21.278], [4.551, 7.605, 20.649], [7.284, 2.514, 19.332], [4.315, 7.737, 22.774], [4.616, 0.807, 13.882], [1.62, 3.717, 16.854], [4.697, 8.651, 13.038], [3.311, 0.677, 19.085], [7.631, 5.705, 17.419], [6.128, 2.954, 12.04], [6.797, 0.331, 14.777], [1.624, 2.692, 17.771], [3.387, 3.931, 19.341], [1.246, 3.256, 15.756], [1.945, 4.873, 17.189], [1.873, 2.678, 19.851], [8.97, 9.035, 17.497], [3.929, 8.753, 15.371], [9.032, 7.15, 17.566], [6.84, 3.602, 17.382], [1.996, 9.714, 19.374], [7.036, 4.691, 17.985], [10.081, 1.684, 10.71], [7.481, 10.061, 9.503], [1.082, 1.092, 16.529], [4.831, 5.388, 14.664], [1.566, 10.037, 17.422], [0.424, 2.517, 21.149], [5.952, 5.118, 14.541], [0.874, 0.99, 19.391]]}, "structure_after_r2SCAN": {"cell_angstrom": [10.5, 10.5, 30.0], "elements": "O O O O Si Si O Si Si Si Si O O Si O O O O Si O O O Si O O O Si Si O Si Si Si Si O O O O Si O O O Si O Si O O O O Si O O O O O O Si Si O Si O O O O O Si O O O O Si O O Hf O O O O O O O O O O O O O O Hf O Hf O Hf O O Hf O O O O O Hf Hf O Hf O O O O O Hf O Hf Hf Hf O Hf O Hf O Hf O O O O O O Hf Hf Hf O Hf O O O Hf Hf Hf O O O O Hf Hf O O C O O O O O O O O O Ta O O Ta O Ta C O C Ta O O O C O", "tags": "11100110101111110100100100100100010101110111101110000011010011101010010111211112112221122211221212112121222222211222121212121112221211212112111211111111111111111111111111", "positions_angstrom": [[1.799, 3.58, 10.909], [10.579, 6.537, 13.472], [2.078, 4.808, 13.172], [1.158, 9.436, 7.287], [10.282, 9.322, 8.093], [0.634, 10.043, 13.67], [9.85, 0.987, 16.349], [3.871, 9.848, 6.601], [1.742, 3.363, 12.529], [7.702, 5.45, 6.553], [3.515, 0.328, 9.453], [2.6, 9.962, 13.477], [1.264, 6.107, 11.054], [10.304, 7.412, 14.812], [4.112, 9.963, 10.69], [0.27, 2.853, 12.941], [6.388, 6.367, 6.354], [0.664, 10.2, 12.056], [8.786, 3.986, 8.946], [4.925, 8.612, 6.431], [10.229, 4.521, 9.472], [4.45, 1.598, 8.923], [5.206, 7.167, 7.114], [9.532, 10.176, 13.974], [5.641, 7.363, 8.679], [8.546, 9.056, 5.513], [3.422, 8.558, 13.818], [4.771, 2.083, 7.41], [7.656, 3.997, 5.818], [1.26, 4.819, 9.996], [1.164, 9.407, 5.675], [3.706, 4.853, 8.01], [9.131, 0.048, 5.916], [4.719, 5.068, 9.304], [3.899, 6.18, 7.074], [7.682, 3.31, 9.908], [9.299, 10.493, 7.546], [7.198, 3.995, 11.295], [6.528, 9.642, 16.873], [5.127, 7.473, 10.988], [9.624, 7.906, 7.633], [0.571, 0.37, 10.585], [2.593, 7.332, 13.173], [9.473, 2.508, 12.044], [6.445, 9.991, 11.67], [0.422, 7.996, 5.267], [2.029, 0.785, 9.955], [6.669, 5.494, 10.887], [5.588, 6.31, 9.948], [3.931, 3.467, 7.178], [6.352, 2.299, 7.277], [4.395, 0.877, 6.366], [0.125, 0.099, 5.21], [2.744, 9.601, 5.417], [3.273, 1.094, 15.755], [3.0, 1.029, 14.066], [9.46, 7.758, 5.997], [8.391, 1.526, 12.685], [7.792, 2.586, 6.624], [8.871, 6.288, 5.777], [0.817, 8.678, 14.618], [8.7, 3.97, 11.989], [1.22, 0.876, 14.553], [8.246, 1.367, 5.634], [5.159, 9.011, 11.493], [8.867, 2.793, 7.835], [2.8, 2.252, 13.022], [2.251, 5.004, 8.708], [7.91, 5.144, 8.158], [1.492, 6.229, 12.682], [3.472, 9.816, 8.189], [0.003, 9.662, 9.65], [4.922, 4.761, 20.383], [5.621, 9.476, 20.035], [1.512, 9.633, 24.535], [7.073, 5.418, 14.059], [10.306, 7.026, 18.764], [8.479, 0.945, 18.865], [8.775, 7.952, 15.256], [6.754, 6.135, 24.538], [3.166, 9.728, 20.801], [6.896, 0.13, 8.999], [1.826, 7.882, 22.719], [9.569, 9.638, 24.486], [9.566, 6.142, 24.493], [5.993, 1.066, 18.692], [4.458, 6.368, 18.836], [5.607, 0.885, 24.107], [4.356, 4.392, 22.525], [8.198, 6.138, 23.016], [9.03, 3.712, 18.725], [7.222, 9.824, 18.762], [4.356, 0.885, 22.52], [7.082, 4.387, 22.722], [8.51, 10.075, 15.576], [7.081, 0.886, 22.722], [8.826, 6.059, 20.914], [4.312, 6.145, 24.484], [2.574, 8.074, 18.873], [7.879, 8.617, 9.65], [5.61, 4.386, 24.11], [4.682, 0.936, 20.308], [7.08, 7.887, 22.725], [9.746, 4.302, 20.393], [1.83, 0.885, 22.718], [9.609, 0.886, 22.532], [9.568, 2.636, 24.487], [6.755, 9.637, 24.538], [1.827, 4.389, 22.713], [2.944, 9.634, 23.002], [4.313, 9.638, 24.475], [9.778, 0.902, 20.394], [5.062, 10.403, 15.68], [0.364, 0.884, 24.113], [9.608, 4.389, 22.533], [5.606, 7.886, 24.111], [3.075, 6.159, 20.858], [0.364, 4.385, 24.114], [10.525, 6.652, 16.238], [0.362, 7.884, 24.117], [0.387, 9.503, 20.178], [1.511, 6.131, 24.536], [8.414, 9.723, 20.817], [1.511, 2.638, 24.53], [1.098, 4.623, 19.587], [3.163, 2.39, 20.943], [6.501, 1.134, 12.776], [2.947, 6.136, 23.005], [8.196, 9.637, 23.014], [4.314, 2.637, 24.474], [2.502, 5.965, 18.769], [6.755, 2.636, 24.534], [7.852, 7.82, 19.038], [5.723, 2.825, 20.442], [8.199, 2.636, 23.013], [9.364, 7.9, 20.378], [2.946, 2.638, 23.0], [6.675, 4.86, 18.98], [8.419, 2.594, 20.888], [9.609, 7.883, 22.532], [5.797, 6.397, 21.011], [4.535, 7.749, 20.388], [7.281, 2.66, 19.071], [4.356, 7.885, 22.522], [4.669, 0.845, 13.844], [1.801, 3.856, 16.546], [4.806, 8.708, 13.042], [3.229, 0.938, 18.906], [7.62, 5.844, 17.166], [6.172, 3.004, 12.064], [6.866, 0.407, 14.731], [1.67, 2.902, 17.533], [3.429, 4.076, 19.081], [1.484, 3.345, 15.467], [2.165, 5.011, 16.86], [1.945, 2.791, 19.57], [9.033, 9.188, 17.424], [3.978, 8.786, 15.343], [9.034, 7.29, 17.364], [6.858, 3.731, 17.122], [1.991, 9.844, 19.165], [7.032, 4.829, 17.724], [10.102, 1.69, 10.726], [7.391, 9.628, 9.335], [1.151, 1.172, 16.521], [4.931, 5.731, 14.873], [1.617, 10.005, 17.227], [0.487, 2.608, 20.853], [6.002, 5.575, 14.464], [0.813, 1.158, 18.944]]}, "run_times": ["melt and quench of 2 cells with the learned potential PET-MAD, 64 runs (170 atoms): 2,721 to 7,234 s each on 4 vCPUs (AMD EPYC, Intel Xeon).", "r²SCAN relaxation, 125 runs (170 atoms): 143 to 1,451 s each on 16 vCPUs (AMD EPYC, Intel Xeon).", "HSE06 single point, 4 runs (170 atoms): 526 to 774 s each on 16 vCPUs (AMD EPYC, Intel Xeon)."]}